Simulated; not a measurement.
{"molecule": "Pd(acac)", "what": "How (acetylacetonato)palladium ionises, takes up an electron and breaks into ions, in the gas", "formula": "C5H7O2Pd", "ligands": {"acac": "acetylacetonato"}, "about": "Each species is calculated as one molecule in vacuum, in its lowest form found. Molecules are chosen to fill series, and some have never been made.", "series": ["The ions of M(acac), in the gas", "The ions of PdX, in the gas", "Ions by the loss of acac from M(acac), in the gas", "Ions by the loss of X from PdX, in the gas"], "method": {"program": "PySCF 2.15.1, with density fitting. Our own code converges most of its orbitals, by direct minimisation, moves the atoms, and does some of its sums in a faster order.", "structures": "Relaxed in ωB97X-D3(BJ) and def2-TZVP (def2-SVP on C and H past 12 atoms), with core potentials beyond Kr, and with diffuse s and p functions for an anion. Differences of its forces gave the harmonic vibrations. Hirshfeld's charges and spins rest on spherical, spin-restricted Hartree–Fock atoms in their ground configurations, with fractional fillings.", "search": "A neutral's shapes, conformers and spins were searched with the learned potential OrbMol-v2, and then with DFT. Each ion was relaxed in its likely spins, first in def2-SVP, from the neutral's structure, from forms that the potential proposed and, with up to 8 atoms, from stretched and bent ones. It's the lowest form that any start reached, even if its bonds changed. Other isomers weren't searched for, and may lie lower.", "energies": "Differences of single points on those structures, with all electrons and scalar relativity (X2C), in x2c-TZVPPall with diffuse s, p and d functions (on H, x2c-TZVPall with a diffuse s). Each electronic state is the lowest found in ωB97X-D3(BJ), and the other methods start from it. Open shells are unrestricted, and so is a singlet where that was found to lower it. The main method is ωB97M-V, whose VV10 term is added after convergence, and B2GP-PLYP is a double hybrid. Each species has the spin that is lowest in ωB97M-V, unless all three other functionals put another lower. PBE0, and r²SCAN more so, tend to spread a hole or an extra electron too widely, which makes such ions too stable. An anion counts only if it holds its electron, in ωB97M-V and at its own structure, since the energy of one that doesn't depends on the basis.", "shared_terms": "Every method's value includes the same spin–orbit shift, from two-component X2C with Boettger's screening, in a split-valence basis, with 30% exact and 70% non-collinear Slater exchange, whose spin part is scaled where a transition metal's spin would otherwise change. In tests that scaling itself lowered a state by up to 0.14 eV (2% of an ionisation energy), and which states had it isn't recorded. The shift can also miss much of a degenerate level's lowering, which matters most in small radicals of heavy metals. Adiabatic values and thresholds are for 0 K, with the same unscaled zero-point energies. Vertical ones have none. An affinity is positive where the anion lies below the neutral.", "neutrals_whose_search_was_refined_in_PBE0-D3(BJ)_in_dft": ["Pd(acac)", "acac"]}, "checks_against_measurements": ["On 24 measured vertical ionisation energies of transition metals' compounds (d⁰ and d¹⁰ halides and oxides, metallocenes and two carbonyls), ωB97M-V is off by a mean of 0.22 eV (2.3%), which passes the limit of 5% that was set beforehand, as do its trends. It had no case like this one, so this counts as unchecked.", "On 23 measured adiabatic ionisation energies of transition metals' compounds (small oxides, carbonyls, Cp compounds and three monofluorides), ωB97M-V is off by a mean of 0.22 eV (2.9%), which passes the limit of 5% that was set beforehand, as do its trends. It had no case like this one, so this counts as unchecked.", "On 36 measured adiabatic electron affinities of transition metals' compounds (mostly oxides and carbonyls, with only two halides), ωB97M-V is off by a mean of 0.20 eV (9.8%), which passes the limit of 12% that was set beforehand, as do its trends. It had no case like this one, so this counts as unchecked.", "On 14 measured vertical detachment energies (two thirds of them of metal halides' closed-shell anions), ωB97M-V is off by a mean of 0.13 eV (2.7%), but that is too few to judge. It gave no value for 1 more. Its mean signed error is -2.0%, and its largest is 0.22 eV. Its differences between related molecules are 17% off, and 5 of the 5 that are clearly not zero have the right sign. The other methods' mean errors are PBE0-D3(BJ) 11.1% on 14, r²SCAN-D4 15.0% on 14, B2GP-PLYP-D3(BJ) 5.4% on 14, CCSD(T) 1.2% on 14.", "On 16 measured thresholds of dissociative ionisation (of halomethanes, three hydrides and three carbonyls), ωB97M-V is off by a mean of 0.25 eV (2.1%), which passes the limit of 3% that was set beforehand, as do its trends. It had no case like this one, so this counts as unchecked.", "Vertical affinities and the other thresholds have no check of their own."], "check_of_the_search": "120 of these molecules, of up to 25 atoms, were drawn at random and calculated again from other starts, with twice the search. Of 63 main-group ones, 59 kept their ionisation energies and adiabatic affinity within 0.05 eV (about 0.5% of an ionisation energy), and in 1 a value changed by over 0.2 eV or only one search found the ion. Of 57 with a transition metal, 54 kept their ionisation energies and adiabatic affinity within 0.05 eV (about 0.5% of an ionisation energy), and in none a value changed by over 0.2 eV or only one search found the ion.", "check_in_a_second_code": "Psi4 1.11 repeated ωB97M-V's single points for 56 small molecules drawn at random, from its own first guess and with no search for the electronic state. Of 99 adiabatic ionisation energies and affinities, 88 agree within 0.02 eV (about 0.2% of an ionisation energy, or 1% of an affinity), and 9 differ by over 0.1 eV. In 8 of those Psi4's total energies are the higher, as they would be if it stopped in a higher state. The median difference is 0.3 meV. ", "doubts": ["Some of these results are doubtful; see the notes after them."], "ionisation": {"vertical_ionisation_energy": {"eV": {"ωB97M-V": 8.07, "PBE0-D3(BJ)": 7.84, "r²SCAN-D4": 7.53, "B2GP-PLYP-D3(BJ)": 8.07}, "agreement": "They agree on its sign, and span 0.54 eV (7% of ωB97M-V's).", "of_which_eV": {"spin–orbit": -0.03}}, "adiabatic_ionisation_energy": {"eV": {"ωB97M-V": 7.66, "PBE0-D3(BJ)": 7.47, "r²SCAN-D4": 7.23, "B2GP-PLYP-D3(BJ)": 7.52}, "agreement": "They agree on its sign, and span 0.43 eV (6% of ωB97M-V's).", "of_which_eV": {"zero-point": 0.02, "spin–orbit": -0.01}}, "the_ion's_relaxation_from_the_neutral's_structure_in_ωB97M-V_eV": -0.45, "the_orbital_that_is_emptied_in_ωB97M-V": {"percent_on": {"Pd 4d": 56, "O 2p": 34, "C 2p": 5}, "rms_radius_Å": 1.7, "note": "One of the two states is a broken-symmetry singlet, which can make this orbital too local.", "without_that_electron_it_is_a": "singlet"}}, "attachment": {"vertical_electron_affinity": {"eV": {"ωB97M-V": 0.42, "PBE0-D3(BJ)": 0.38, "r²SCAN-D4": 0.48, "B2GP-PLYP-D3(BJ)": 0.73}, "agreement": "They agree on its sign, and span 0.35 eV (83% of ωB97M-V's).", "of_which_eV": {"spin–orbit": -0.01}}, "adiabatic_electron_affinity": {"eV": {"ωB97M-V": 0.83, "PBE0-D3(BJ)": 0.69, "r²SCAN-D4": 0.61, "B2GP-PLYP-D3(BJ)": 0.93}, "agreement": "They agree on its sign, and span 0.32 eV (39% of ωB97M-V's).", "of_which_eV": {"zero-point": 0.06, "spin–orbit": -0.02}}, "anion's_vertical_detachment_energy": {"eV": {"ωB97M-V": 1.38, "PBE0-D3(BJ)": 1.27, "r²SCAN-D4": 1.25, "B2GP-PLYP-D3(BJ)": 1.57}, "agreement": "They agree on its sign, and span 0.32 eV (23% of ωB97M-V's).", "of_which_eV": {"spin–orbit": -0.03}}, "the_ion's_relaxation_from_the_neutral's_structure_in_ωB97M-V_eV": -0.36, "the_extra_electron's_orbital_in_the_relaxed_anion_in_ωB97M-V": {"percent_on": {"Pd 4d": 82, "O 2p": 12}, "rms_radius_Å": 1.4, "without_that_electron_it_is_a": "doublet"}}, "breaking": {"a_threshold_is": "The least energy that an electron has to bring, for two parts at rest in their lowest forms. An ion can appear later than that, since no barrier or rate of breaking is calculated, and attachment happens only at the molecule's resonances, which aren't calculated either. A negative threshold means that the step gives out energy. To break a bond into neutrals or an ion pair, an electron usually has to excite the molecule first, which can take several eV more than the energy given. Only the breaks that are listed were calculated, and another, such as one within a ligand or the loss of H2 or HX, may need less.", "breaks": [{"parts": [{"species": "Pd", "name": "palladium atom", "spins": {"Pd": "singlet", "Pd⁺": "doublet", "Pd⁻": "doublet"}, "in_ωB97M-V_eV": {"adiabatic ionisation energy": 8.28, "adiabatic electron affinity": 0.2}}, {"species": "acac", "name": "the neutral radical of the acetylacetonato ligand", "spins": {"acac": "doublet", "acac⁺": "singlet", "acac⁻": "singlet"}, "in_ωB97M-V_eV": {"adiabatic ionisation energy, to acac⁺ (rearranged)": 8.28, "adiabatic electron affinity": 2.71}, "notes": ["acac⁺ has 1 new O–C contact at a bonding distance (1.54 Å).", "In the search's def2-SVP, the lowest form with the neutral's bonds is a triplet 1.3 eV higher, which may not be a minimum."]}], "thresholds": [{"bond dissociation energy at 0 K": "Pd(acac) → Pd + acac", "eV": {"ωB97M-V": 2.38, "PBE0-D3(BJ)": 2.63, "r²SCAN-D4": 3.02, "B2GP-PLYP-D3(BJ)": 2.63}, "agreement": "They agree on its sign, and span 0.64 eV (27% of ωB97M-V's).", "of_which_eV": {"zero-point": -0.09, "spin–orbit": 0.03}}, {"dissociative ionisation": "e⁻ + Pd(acac) → Pd⁺ + acac + 2 e⁻", "eV": {"ωB97M-V": 10.67, "PBE0-D3(BJ)": 10.91, "r²SCAN-D4": 11.35, "B2GP-PLYP-D3(BJ)": 10.95}, "agreement": "They agree on its sign, and span 0.68 eV (6% of ωB97M-V's).", "of_which_eV": {"zero-point": -0.09, "spin–orbit": -0.13}, "dissociation_energy_of_Pd(acac)⁺_into_these_in_ωB97M-V_eV": 3.01}, {"dissociative ionisation": "e⁻ + Pd(acac) → Pd + acac⁺ (rearranged) + 2 e⁻", "eV": {"ωB97M-V": 10.67, "PBE0-D3(BJ)": 10.99, "r²SCAN-D4": 11.45, "B2GP-PLYP-D3(BJ)": 10.95}, "agreement": "They agree on its sign, and span 0.78 eV (7% of ωB97M-V's).", "of_which_eV": {"zero-point": -0.07, "spin–orbit": 0.03}, "dissociation_energy_of_Pd(acac)⁺_into_these_in_ωB97M-V_eV": 3.01}, {"dissociative attachment": "e⁻ + Pd(acac) → Pd⁻ + acac", "eV": {"ωB97M-V": 2.18, "PBE0-D3(BJ)": 2.05, "r²SCAN-D4": 2.25, "B2GP-PLYP-D3(BJ)": 2.18}, "agreement": "They agree on its sign, and span 0.20 eV (9% of ωB97M-V's).", "of_which_eV": {"zero-point": -0.09, "spin–orbit": 0.03}, "dissociation_energy_of_Pd(acac)⁻_into_these_in_ωB97M-V_eV": 3.01}, {"dissociative attachment": "e⁻ + Pd(acac) → Pd + acac⁻", "eV": {"ωB97M-V": -0.33, "PBE0-D3(BJ)": -0.06, "r²SCAN-D4": 0.32, "B2GP-PLYP-D3(BJ)": -0.18}, "agreement": "They disagree on its sign, and span 0.65 eV (197% of ωB97M-V's).", "of_which_eV": {"zero-point": -0.08, "spin–orbit": 0.03}, "dissociation_energy_of_Pd(acac)⁻_into_these_in_ωB97M-V_eV": 0.5}, {"ion pair": "e⁻ + Pd(acac) → Pd⁺ + acac⁻ + e⁻", "eV": {"ωB97M-V": 7.96, "PBE0-D3(BJ)": 8.22, "r²SCAN-D4": 8.64, "B2GP-PLYP-D3(BJ)": 8.14}, "agreement": "They agree on its sign, and span 0.68 eV (9% of ωB97M-V's).", "of_which_eV": {"zero-point": -0.08, "spin–orbit": -0.13}}]}], "notes": ["In ωB97M-V the lowest dissociative ionisation here is e⁻ + Pd(acac) → Pd + acac⁺ (rearranged) + 2 e⁻, at 10.67 eV. Another is lower in PBE0-D3(BJ) and r²SCAN-D4.", "Of the thresholds given, the lowest whose ion keeps its own bonds is e⁻ + Pd(acac) → Pd⁺ + acac + 2 e⁻, at 10.67 eV.", "In ωB97M-V the lowest dissociative attachment here is e⁻ + Pd(acac) → Pd + acac⁻, at -0.33 eV. It's the lowest in the other methods too."]}, "structures": [{"species": "Pd(acac)", "spin": "doublet", "⟨S²⟩_in_ωB97M-V": 0.75, "in_ωB97X-D3(BJ)": {"parts": [{"part": "Pd", "count": 1, "Hirshfeld_charge_e": 0.46, "Hirshfeld_spin": 0.81}, {"part": "acac", "count": 1, "distances_Å": {"Pd–O": [2.066, 2.066]}, "Hirshfeld_charge_e": -0.46, "Hirshfeld_spin": 0.19}], "angles_degrees": {"O–Pd–O": [97]}, "zero_point_energy_eV": 3.074, "atoms_Å": "Pd 0.000 0.000 0.000; C -3.689 0.081 2.228; C -2.619 0.398 1.204; O -1.564 -0.300 1.316; C -2.886 1.407 0.251; C -2.067 1.887 -0.794; C -2.611 2.989 -1.680; O -0.896 1.502 -1.099; H -4.590 0.695 2.108; H -3.273 0.233 3.236; H -3.958 -0.984 2.144; H -3.864 1.881 0.335; H -1.932 3.854 -1.631; H -3.624 3.303 -1.396; H -2.616 2.637 -2.723"}}, {"species": "Pd(acac)⁺", "spin": "singlet", "spins_relaxed": ["singlet", "triplet"], "electronic_energies_of_other_low_spins_over_this_one_eV": {"triplet": {"ωB97M-V": 0.2, "PBE0-D3(BJ)": 0.4, "r²SCAN-D4": 0.62, "B2GP-PLYP-D3(BJ)": 0.45}}, "starts_relaxed": {"by the learned potential": 32, "by DFT": 4}, "in_ωB97X-D3(BJ)": {"parts": [{"part": "Pd", "count": 1, "Hirshfeld_charge_e": 0.83}, {"part": "acac", "count": 1, "distances_Å": {"Pd–O": [1.896, 1.896]}, "Hirshfeld_charge_e": 0.17}], "angles_degrees": {"O–Pd–O": [97]}, "zero_point_energy_eV": 3.093, "atoms_Å": "Pd 0.000 0.000 0.000; C -3.512 -0.041 2.235; C -2.538 0.369 1.170; O -1.430 -0.292 1.211; C -2.847 1.373 0.246; C -2.006 1.822 -0.779; C -2.433 2.907 -1.723; O -0.819 1.374 -1.019; H -4.433 0.552 2.185; H -3.040 0.084 3.221; H -3.750 -1.109 2.112; H -3.824 1.846 0.331; H -1.722 3.744 -1.653; H -3.445 3.259 -1.497; H -2.393 2.522 -2.753"}}, {"species": "Pd(acac)⁻", "spin": "singlet", "spins_relaxed": ["singlet", "triplet"], "electronic_energies_of_other_low_spins_over_this_one_eV": {"triplet": {"ωB97M-V": 0.46, "PBE0-D3(BJ)": 0.22, "r²SCAN-D4": 0.13, "B2GP-PLYP-D3(BJ)": 0.46}}, "starts_relaxed": {"by the learned potential": 28, "by DFT": 4}, "in_ωB97X-D3(BJ)": {"parts": [{"part": "Pd", "count": 1, "Hirshfeld_charge_e": -0.1}, {"part": "acac", "count": 1, "distances_Å": {"Pd–O": [2.368, 2.371]}, "Hirshfeld_charge_e": -0.9}], "angles_degrees": {"O–Pd–O": [85]}, "zero_point_energy_eV": 3.014, "atoms_Å": "Pd 0.000 0.000 0.000; C -4.051 0.263 2.255; C -2.921 0.539 1.250; O -1.902 -0.166 1.401; C -3.183 1.554 0.285; C -2.367 2.049 -0.773; C -2.988 3.162 -1.633; O -1.214 1.710 -1.108; H -4.937 0.900 2.109; H -3.661 0.413 3.275; H -4.348 -0.795 2.171; H -4.166 2.026 0.369; H -2.331 4.045 -1.596; H -4.002 3.451 -1.315; H -3.021 2.821 -2.680"}}], "notes_on_the_results": {"doubts": ["In ωB97M-V, Pd(acac)⁺ at the neutral's structure is a mixture of spins (⟨S²⟩ is 0.20, against 0.00 for a pure singlet), and no energy is corrected for that."]}, "run_times": ["ωB97X-D3(BJ) relaxations of a neutral species, with its vibrations, and its single points in four functionals and with spin–orbit coupling, and its ions at that structure, its Hartree–Fock orbitals and its dipole in small fields, in PySCF, 2 runs (14 to 15 atoms): 653 to 1,768 s each on 8 vCPUs (AMD EPYC).", "search over the ions' shapes, conformers and spins, with the learned potential OrbMol-v2, 2 runs (14 to 15 atoms): 64 to 151 s each on 4 vCPUs (AMD EPYC).", "ωB97X-D3(BJ) relaxations of a cation, with its vibrations, and its single points in four functionals and with spin–orbit coupling, in PySCF, 2 runs (14 to 15 atoms): 431 to 1,062 s each on 8 vCPUs (AMD EPYC).", "ωB97X-D3(BJ) relaxations of an anion, with its vibrations, and its single points in four functionals and with spin–orbit coupling, in PySCF, 2 runs (14 to 15 atoms): 517 to 973 s each on 8 vCPUs (Intel Xeon).", "ωB97X-D3(BJ) relaxations of a neutral species, with its vibrations, and its single points in four functionals and with spin–orbit coupling, and its ions at that structure, its Hartree–Fock orbitals and its dipole in small fields, in PySCF (1 atoms): 61 s on 4 vCPUs (AMD EPYC).", "ωB97X-D3(BJ) relaxations of a cation, with its vibrations, and its single points in four functionals and with spin–orbit coupling, in PySCF (1 atoms): 54 s on 4 vCPUs (AMD EPYC).", "ωB97X-D3(BJ) relaxations of an anion, with its vibrations, and its single points in four functionals and with spin–orbit coupling, in PySCF (1 atoms): 40 s on 4 vCPUs (AMD EPYC).", "a repeat of two charges' ωB97M-V single points, for the orbital between them, in PySCF (15 atoms): 235 s on 8 vCPUs (Intel Xeon)."]}